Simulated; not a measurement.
{"what": "The least recoil energy that knocks O off a surface, as in sputtering and in the ion step of plasma atomic layer etching", "surface": "α-cristobalite SiO₂(101) with 4.9 single silanols per nm²", "kick": "It's given to the O atom, along the outward normal.", "series": "Other records change the material, its ending, the modifier, its coverage, the kicked atoms or the angle.", "method": "Born–Oppenheimer molecular dynamics in plane-wave PAW DFT, with r²SCAN in VASP, a cutoff of 400 eV and no dipole correction. It has Γ alone, Gaussian smearing of 0.08 eV, whose free energy it follows, and the PAW files H, O and Si.", "search": "The kicked atoms are given one common velocity, and the rest start still, at 0 K. Velocity Verlet moves them on VASP's forces, with no thermostat and a time step that keeps each move under about 0.1 Å. As bonds stretch, the electrons are solved again from spin-polarised starts, and a lower state is taken. A trial near the threshold then goes back to about where that state became the lower. The energy that it still gains is added to the outward motion of the kicked atoms and their ligands. A trial ends once the leading atom has turned back, or has come clear, with whatever it carries, by 2.5 Å more than the covalent radii's sum and at least 4 Å, or by 0.8 Å less once it's over the whole slab and pulled by under 0.2 eV/Å. One that does neither in 1.6 ps or 700 steps, or that nears the slab's next image, counts as not leaving. One that is clear counts as leaving if it has energy to spare. That is its kinetic energy along the normal, less the binding that remains and the numerical drift of the total energy, of which a hot molecule, or one with atoms that weren't kicked, is charged only its rise's share. The binding comes from the slab and the fragment calculated apart, each neutral and as it stands. Kicks are tried until one that takes it off and one that doesn't lie within 6%. That assumes that a stronger kick never does less, which can fail where the atom runs into others or can take them with it. Where that seemed likely, a weaker kick was tried too.", "limits": "This is one site and one direction, and counts only the first flight. What leaves is taken to be neutral, and the electrons stay in their lowest state that was found. Their total spin is free to change, which a real flight may be too quick for, and would then cost more. There are no vibrations, which would spread the threshold, and no spin–orbit coupling, which would lower it for a heavy open-shell atom. It isn't the ion energy at which sputtering begins, since an ion passes on only part of its energy, and that has to be turned outwards.", "check_against_measurements": "Three thresholds in r²SCAN were checked against electron-beam damage. A threshold's largest part is the energy to free an atom, which was checked by 24 elements' cohesive energies, without zero-point or spin–orbit terms. In r²SCAN those are a mean of 0.36 eV (6%) off, and the differences between elements 0.51 eV (25%), of which 94% have the right sign. The three thresholds meet the marks that were set beforehand, and those differences miss theirs, of 20%. Neither check has a surface of this sort, so it's unchecked.", "slab": "H₁₆O₆₄Si₃₂, over 163 Å². The slab was cut from the bulk crystal, with two sheets of tetrahedra. Its lowest layers are held at the bulk's places, and their cut bonds are capped with H. Its top was annealed with the learned potential PET-MAD-S 1.6, and r²SCAN+rVV10 then chose among several forms. Its lattice is r²SCAN+rVV10's, from our DFT code. Its free atoms were relaxed in r²SCAN in VASP, to a largest force of 0.03 eV/Å.", "threshold_in_r²SCAN": {"eV": 11.9, "between_eV": [11.64, 12.07], "found": "as the middle of those two kicks, to within 1.8%", "the_O_leaves_just_above_it_as": "O", "ratio_to_the_frozen_removal_energy": 1.24}, "the_kicked_atoms": {"about": "In r²SCAN, before the kick. Bonds are judged by distance, up to 1.25 times the covalent radii's sum, but none is counted between a compound's cations, and only one for an H on a non-metal. Bader's charges scatter by about 0.1 e between like atoms.", "kicked_mass_Da": 16.0, "depth_of_the_O_under_the_highest_atom_Å": 1.5, "bonds_to_the_rest_Å": {"O–Si": [1.62, 1.62]}, "Bader_charges_e": {"the_kicked_O": -1.61, "mean_of_the_atoms_that_hold_it": {"Si": 3.24}}, "the_slab's_gap_on_these_k_points_eV": 6.77}, "frozen_removal_energy": {"about": "The energy to take the kicked atoms far away with every atom frozen, theirs and the slab's, as single points on the r²SCAN structure. The slab and the free atoms are each neutral, and each the lowest that a few starting spins led to. The other methods start from r²SCAN's electronic states, and only rVV10 has long-range dispersion. Nothing relaxes, so it's more than a desorption energy.", "eV": {"r²SCAN": 9.55, "r²SCAN+rVV10": 9.61, "PBEsol": 9.72, "RPBE": 8.81, "HSE06": 9.33}, "the_methods": "agree that it costs energy", "spread_eV": 0.91, "spread_%_of_r²SCAN's": 9.5, "moments_in_r²SCAN_μB": {"free O": 2, "the slab that is left": 0.0}}, "trials_in_r²SCAN": [{"kick_eV": 11.64, "outcome": "the O turned back", "after_fs": 69, "steps_calculated": 56, "highest_rise_Å": 2.64, "gained_by_changes_of_spin_state_eV": 0.11, "drift_of_the_total_energy_%_of_the_kick": 0.7}, {"kick_eV": 12.07, "outcome": "O leaves", "after_fs": 119, "steps_calculated": 90, "highest_rise_Å": 4.44, "kinetic_energy_along_the_normal_eV": 0.34, "binding_that_remains_eV": 0.03, "spare_eV": 0.19, "gained_by_changes_of_spin_state_eV": 0.07, "drift_of_the_total_energy_%_of_the_kick": 1.0}, {"kick_eV": 12.61, "outcome": "O leaves", "after_fs": 57, "steps_calculated": 49, "highest_rise_Å": 3.51, "kinetic_energy_along_the_normal_eV": 1.39, "binding_that_remains_eV": 0.06, "spare_eV": 1.24, "gained_by_changes_of_spin_state_eV": 0.11, "drift_of_the_total_energy_%_of_the_kick": 0.7}, {"kick_eV": 13.67, "outcome": "O leaves", "after_fs": 45, "steps_calculated": 43, "highest_rise_Å": 3.47, "kinetic_energy_along_the_normal_eV": 2.93, "binding_that_remains_eV": 0.05, "spare_eV": 2.81, "gained_by_changes_of_spin_state_eV": 0.07, "drift_of_the_total_energy_%_of_the_kick": 0.5}], "the_slowest_flight_that_left": {"about": "In r²SCAN, after the kick of 12.07 eV. The rise, the kinetic energy and the pull are along the normal, for the centre of mass of the kicked atoms with any ligands that hung on them, less any that have broken away. Their moment is that within the PAW spheres, which hold only part of it.", "columns": ["fs", "rise_Å", "kinetic_energy_eV", "the_cell's_potential_energy_eV", "pull_back_eV_per_Å", "moment_μB"], "rows": [[4.57, 0.54, 10.26, 1.81, 6.06, 0.0], [9.87, 1.07, 6.4, 5.38, 7.76, 0.0], [15.67, 1.5, 3.39, 7.89, 5.29, 0.37], [26.07, 2.05, 1.77, 9.3, 1.79, 1.24], [38.07, 2.54, 1.04, 10.04, 1.21, 1.37], [53.07, 3.0, 0.61, 10.5, 0.69, 1.43], [74.07, 3.5, 0.4, 10.44, 0.17, 1.53], [98.07, 4.01, 0.35, 9.58, 0.07, 1.56]], "hardest_pull_eV_per_Å": 7.78, "at_a_rise_of_Å": 0.98, "as_O_comes_clear": {"angle_from_the_normal_deg": 36, "kinetic_energy_of_its_sideways_motion_eV": 0.17, "kinetic_energy_of_the_slab_eV": 2.41, "largest_move_of_an_atom_of_the_slab_Å": 0.83}}, "least_energy_of_a_particle_that_could_give_the_kick": {"about": "By the kinematics of one elastic head-on collision, from the r²SCAN threshold. They hold only for one direct hit from behind the atom, as by an electron that has crossed a thin foil, and aren't thresholds for a plasma's ions.", "an_ion_eV": {"He": 18.5, "Ne": 12.0, "Ar": 14.5, "Kr": 22.0, "Xe": 30.6}, "an_electron_keV": 80.2}, "tests_of_the_method": {"The frozen removal energy in r²SCAN on a shifted 2×2 mesh": {"eV": 9.56, "difference_eV": 0.01, "difference_%": 0.1}}, "structure": {"about": "In Å, with atoms counted from 0.", "cell": [[12.857, 0.0, 0.0], [-2.052, 12.692, 0.0], [0.0, 0.0, 22.3]], "symbols": ["O", "O", "O", "O", "Si", "Si", "Si", "Si", "O", "O", "O", "O", "Si", "Si", "Si", "Si", "O", "O", "O", "O", "O", "O", "O", "O", "Si", "Si", "Si", "Si", "O", "O", "O", "O", "Si", "Si", "Si", "Si", "O", "O", "O", "O", "O", "O", "O", "O", "O", "O", "O", "O", "O", "O", "O", "O", "Si", "Si", "Si", "Si", "O", "O", "O", "O", "Si", "Si", "Si", "Si", "O", "O", "O", "O", "O", "O", "O", "O", "Si", "Si", "Si", "Si", "O", "O", "O", "O", "Si", "Si", "Si", "Si", "O", "O", "O", "O", "H", "H", "H", "H", "H", "H", "H", "H", "O", "O", "O", "O", "H", "H", "H", "H", "O", "O", "O", "O", "H", "H", "H", "H"], "positions": [[7.535, 10.621, 3.332], [5.86, 1.102, 3.332], [11.262, 7.448, 3.332], [2.133, 4.275, 3.332], [8.264, 12.061, 3.355], [6.589, 2.542, 3.355], [-0.866, 8.888, 3.355], [2.862, 5.715, 3.355], [9.266, 0.518, 3.774], [5.539, 3.691, 3.774], [10.942, 10.037, 3.774], [1.812, 6.864, 3.774], [3.929, 9.813, 3.843], [2.254, 0.294, 3.843], [7.656, 6.64, 3.843], [11.383, 3.467, 3.843], [5.402, 9.162, 3.898], [1.675, 12.335, 3.898], [9.129, 5.989, 3.898], [0.0, 2.816, 3.898], [4.058, 11.358, 4.29], [2.383, 1.84, 4.29], [7.785, 8.186, 4.29], [11.512, 5.013, 4.29], [6.907, 9.536, 4.345], [5.232, 0.017, 4.345], [10.634, 6.363, 4.345], [1.505, 3.19, 4.345], [9.48, 12.096, 4.414], [7.806, 2.577, 4.414], [0.351, 8.923, 4.414], [4.078, 5.75, 4.414], [9.104, 1.719, 4.859], [5.377, 4.892, 4.858], [10.779, 11.238, 4.858], [1.65, 8.065, 4.858], [2.952, 9.02, 4.862], [-0.775, 12.193, 4.862], [6.679, 5.847, 4.862], [10.407, 2.674, 4.862], [6.917, 10.164, 5.831], [5.242, 0.643, 5.832], [10.644, 6.991, 5.831], [1.514, 3.818, 5.831], [8.918, 1.162, 6.367], [5.19, 4.335, 6.366], [10.592, 10.679, 6.366], [1.463, 7.508, 6.366], [5.445, 8.54, 7.279], [1.715, 11.713, 7.281], [9.171, 5.366, 7.28], [0.042, 2.193, 7.28], [6.246, 9.946, 7.276], [4.571, 0.426, 7.277], [9.973, 6.773, 7.276], [0.843, 3.6, 7.276], [5.245, 11.169, 7.604], [3.571, 1.65, 7.607], [8.971, 7.995, 7.606], [-0.158, 4.822, 7.607], [9.369, 1.375, 7.912], [5.642, 4.548, 7.911], [11.043, 10.892, 7.911], [1.915, 7.721, 7.911], [10.84, 0.777, 8.182], [7.112, 3.95, 8.181], [-0.343, 10.294, 8.181], [3.386, 7.124, 8.182], [2.023, 9.286, 8.285], [-1.705, 12.458, 8.283], [5.751, 6.114, 8.284], [9.477, 2.94, 8.285], [4.933, 7.496, 8.417], [1.203, 10.668, 8.419], [8.658, 4.322, 8.418], [12.387, 1.149, 8.418], [7.403, 9.96, 8.406], [5.729, 0.439, 8.408], [11.132, 6.788, 8.406], [2.002, 3.614, 8.407], [5.001, 12.273, 8.766], [3.325, 2.757, 8.766], [8.726, 9.101, 8.765], [-0.402, 5.93, 8.765], [8.314, 0.59, 8.856], [4.586, 3.765, 8.856], [9.988, 10.108, 8.855], [0.86, 6.936, 8.855], [8.755, 12.333, 2.0], [7.08, 2.814, 2.0], [-0.375, 9.16, 2.0], [3.353, 5.987, 2.0], [3.405, 9.703, 2.474], [1.73, 0.184, 2.474], [7.132, 6.53, 2.474], [10.859, 3.357, 2.474], [5.173, 8.167, 9.885], [1.44, 11.337, 9.888], [8.897, 4.994, 9.886], [-0.229, 1.817, 9.887], [6.083, 8.135, 10.221], [2.349, 11.302, 10.226], [9.805, 4.959, 10.225], [0.682, 1.784, 10.221], [4.659, 11.536, 10.176], [2.98, 2.024, 10.178], [8.381, 8.366, 10.177], [-0.746, 5.198, 10.178], [5.018, 10.655, 10.343], [3.345, 1.145, 10.349], [8.743, 7.487, 10.347], [-0.378, 4.322, 10.353]], "held_atoms": [0, 1, 2, 3, 4, 5, 6, 7, 8, 9, 10, 11, 12, 13, 14, 15, 16, 17, 18, 19, 20, 21, 22, 23, 24, 25, 26, 27, 28, 29, 30, 31, 88, 89, 90, 91, 92, 93, 94, 95], "kicked_atoms": [84], "direction_of_the_kick": [0, 0, 1], "moves_of_over_0.2_Å_by_the_end_of_the_trial_at_12.07_eV": {"O 48": [-0.08, 0.24, 0.17], "O 49": [0.42, -0.01, 0.23], "O 50": [0.2, -0.24, 0.1], "O 51": [-0.28, 0.0, 0.1], "Si 53": [0.22, 0.07, 0.05], "O 56": [0.21, 0.16, -0.1], "O 57": [0.2, 0.04, 0.06], "O 58": [0.03, -0.24, 0.11], "Si 60": [-0.24, -0.1, 0.19], "Si 61": [-0.08, 0.22, 0.0], "O 64": [-0.23, -0.07, 0.23], "O 65": [-0.1, 0.23, 0.08], "O 66": [0.18, 0.36, -0.15], "O 69": [-0.26, -0.02, 0.06], "O 70": [0.02, 0.23, -0.17], "O 71": [-0.36, -0.13, 0.32], "Si 75": [-0.24, -0.02, 0.09], "O 76": [0.22, -0.1, -0.05], "O 77": [0.32, 0.3, -0.12], "O 79": [-0.05, -0.21, -0.01], "Si 80": [0.34, 0.3, -0.19], "Si 82": [0.18, -0.14, 0.02], "O 84": [-1.14, -0.52, 4.44], "O 85": [-0.11, 0.27, 0.02], "O 86": [0.29, -0.27, -0.02], "H 100": [-0.1, -0.23, 0.18], "H 101": [-0.09, -0.04, 0.28], "O 104": [0.42, 0.52, -0.01], "O 106": [0.33, -0.14, 0.05], "H 108": [0.54, 0.61, 0.12], "H 109": [0.28, 0.28, 0.23], "H 110": [-0.03, -0.23, -0.15]}}, "run_times": ["r²SCAN relaxation in VASP (112 atoms): 807 s on 32 vCPUs (AMD EPYC).", "single point in VASP (r²SCAN), 7 runs (111 to 112 atoms): 66 to 795 s each on 32 vCPUs (AMD EPYC, Intel Xeon).", "single points of a free atom or molecule in VASP, in several spin states (r²SCAN) (1 atoms): 37 s on 16 vCPUs (AMD EPYC).", "a leg of a r²SCAN trajectory in VASP, 5 runs (112 atoms): 1,825 to 4,624 s each on 32 vCPUs (AMD EPYC, Intel Xeon).", "single points in VASP (r²SCAN, r²SCAN+rVV10, PBEsol, RPBE), 2 runs (111 to 112 atoms): 122 to 399 s each on 32 vCPUs (AMD EPYC).", "single points of a free atom or molecule in VASP, in several spin states (r²SCAN, r²SCAN+rVV10, PBEsol, RPBE) (1 atoms): 45 s on 16 vCPUs (AMD EPYC).", "r²SCAN single point in VASP, with Bader's charges by critic2 (112 atoms): 136 s on 32 vCPUs (AMD EPYC).", "single points in VASP (r²SCAN, HSE06), 2 runs (111 to 112 atoms): 454 to 511 s each on 32 vCPUs (AMD EPYC).", "single points of a free atom or molecule in VASP, in several spin states (r²SCAN, HSE06) (1 atoms): 55 s on 16 vCPUs (AMD EPYC)."]}